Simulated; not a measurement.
{"formula": "LaCu4P3", "space_group": "P4/mmm", "property": "optical response and colour of a metal", "method": {"name": "r²SCAN", "program": "dft", "known_error": "In our tests on 21 metals, its reflectance near 633 nm missed the measured one by 4 percentage points in the median, but by 19 to 28 in copper, TiN and AuAl₂, and in an earlier test by 38 in VN."}, "notes": ["The spectrum is that of independent particles, without local fields or spin–orbit coupling. The free electrons' damping isn't calculated, but taken as 0.1 eV. The transitions between bands are smeared by 0.1 eV, and their lifetimes, which would smooth peaks and dips, are left out.", "A reflectance is a flat surface's at normal incidence, and the colour is that of its mirror reflection in daylight. They and ε are means over polarisations. The film is free-standing and has that mean ε, and the sunlight is AM1.5G. The sphere is far smaller than the wavelength, and a value for a range is a mean over photon energy. The dip is the lowest clear local minimum from 390 to 750 nm, and its place is only rough.", "r²SCAN puts the filled d bands of Cu too high, so any transitions from them begin too low, in a true metal by some tenths of an eV. r²SCAN misplaces the f levels of La, so the transitions from or to them are unreliable.", "The lowest plasmon is taken as the first energy at which ε₁ rises through zero with an ε₂ under 2, or under 5 if that zero is sharp. The strongest peak of energy loss can lie far higher. Over 8 eV ε₁ often grazes zero, so the plasmon can be many eV wide, and another zero could have counted. Its energy hasn't been tested against measurement."], "structure": {"cell": {"a": 3.871, "c": 8.427}, "sites": [["La", "1a", 0, 0, 0], ["Cu", "4i", 0, 0.5, 0.3377], ["P", "1b", 0, 0, 0.5], ["P", "2h", 0.5, 0.5, 0.1832]], "relaxed_in": "r²SCAN", "starting_structure": "a calculated one from the Alexandria database"}, "values": {"unscreened_plasma_energy_of_free_electrons_eV": 4.25, "least_unscreened_plasma_energy_over_polarisations_eV": 4.11, "polarisation_of_plasmon_and_onset": "none, as they are those of the mean ε", "lowest_plasmon_eV": 15.88, "interband_onset_eV": null, "reflectance_percent": {"450 nm": 35, "550 nm": 34, "633 nm": 50, "650 nm": 51}, "permittivity_at_633_nm": {"ε1": -2.9, "ε2": 8.5}, "dip_in_reflectance": {"wavelength_nm": 520, "reflectance_percent": 32}, "interband_ε2": {"0.5 eV": 40, "0.75 eV": 38, "1 eV": 23, "1.25 eV": 20, "1.5 eV": 13, "2 eV": 7.6, "3 eV": 9.2, "5 eV": 9.6}, "plasmonic_quality_−ε1/ε2_at_633_nm": 0.35, "colour_CIELAB": {"L*": 68, "a*": 12, "b*": 4, "C*": 12}, "sunlight_absorbed_by_an_opaque_piece_percent": 47, "daylight_through_a_10_nm_film_percent": 53, "width_of_hyperbolic_range_eV": 0.0, "absorption_of_a_small_sphere_in_water_um2_per_um3": {"400 to 700 nm": 20, "700 to 1350 nm": 7.8}, "mean_interband_ε2_from_800_to_2500_nm": 26}, "ground_state": {"method": "r²SCAN", "program": "dft", "energy_above_hull_meV_per_atom": 10, "magnetic_order": "none"}, "notes_on_the_results": {"notes": ["The free electrons' plasma energy is 4.25 eV (4.1 across c and 4.5 along c). The mean ε₁ first rises through zero at 2.14 eV, but with an ε₂ of 6.1 that is too damped to count as a plasmon. The lowest zero that is sharp, or has little loss, is the plasmon at 15.88 eV.", "Up to 8 eV, the mean ε₂ of the transitions between bands has a local peak of 12 at 3.4 eV. It is already over 1 at 0.3 eV, the lowest energy that is looked at, so no onset is given. A clear window, in which it stays under 1 just above the plasmon, is looked for only where the plasmon lies under 5 eV.", "At 633 nm, by axis, ε is 0.02 + 8.9i across c and −8.9 + 7.6i along c. Depending on the polarisation, it reflects 40% across c and 68% along c, a contrast of 28 points.", "Between 0.5 and 5 eV, a small sphere of it in water absorbs with its most prominent peak at 2.20 eV, where its cross-section for each volume is 28 μm² per μm³ and ε is −3.8 + 4.5i for the polarisation that absorbs most. By 5 eV that cross-section has risen further, to 49. The sphere's plasmon needs ε₁ near −3.5 and a small ε₂.", "From 5.98 eV to 6.81 eV, ε₁ is negative for one polarisation and positive for another, and that is the widest of several such stretches. But to count as hyperbolic it has to be larger in size than ε₂ in both, and no such range is 0.05 eV wide. Within that stretch it comes nearest at 6.48 eV, where ε is 0.86 + 6.6i across c and −1.2 + 6.0i along c."]}, "run_times": {"this_property": ["r²SCAN single point with independent-particle optics (8 atoms, 486 k-points, 103 bands, k·p interpolation between the k-points): 58 s on 4 vCPUs (AMD EPYC)."]}}